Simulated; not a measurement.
{"material": "amorphous AlLaO₃ on Ga₂AsSb", "family": "amorphous insulators on silicon, germanium and other cubic channels", "design": {"channel": "Ga2AsSb", "host": "La", "guest": "Al", "share": 0.5, "nitrogen": 0}, "what": "one cell of amorphous AlLaO₃", "formula": "Al21La21O63", "method": "Quenched from the melt with the learned potential PET-MAD, which also gave the vibrations, and relaxed with its cell in r²SCAN (our DFT code). The gap with vibrations is from one snapshot, so its difference from the gap at rest is noisy. A gap is at Γ. It passes over one filled level for every 20 anions, and up to as many empty ones that are spread over fewer than ten atoms. The optical permittivity is from r²SCAN in VASP.", "check_against_measurements": {"summary": "This method failed its check, against internal photoemission from one group on 12 channels and photoemission from seven groups on silicon. Between channels, a change in the insulator's conduction edge over the channel's valence edge was 0.68 eV off (root mean square), where 0.5 was allowed and predicting no change gives 0.70. A change of insulator was 0.69 eV off for electrons, against 0.64, and 0.87 for holes, against 0.92. Without silica, both were about twice as far off as predicting no change. Against internal photoemission, the conduction edges of insulators other than silica lay 0.5 eV too low on silicon, on average, and 0.5 eV too high on germanium. Barriers for holes were 0.7 eV too high on average, and Al₂O₃'s and HfO₂'s on silicon 0.9 to 2.3 eV too high. Nine of the alloy channels weren't compared, SiGe among them. The channel's gap, which the barrier for electrons subtracts, is unchecked, as are the density, the permittivity and the bonds.", "properties": {}}, "caveats": ["By our own rule, a cell is partly crystallised if its cations' strongest Bragg peak is over half a perfect crystal's. Glassy ones have 0.15 to 0.4 of it, and some lie between.", "The hybrid's gaps of these glasses can miss those of real films by about 2 eV either way. Silica's is 9.9 eV against a measured 8.9 (Afanas'ev and Stesmans, 2000)."], "quench_ps": 14.7, "partly_crystallised": false, "density_g_cm3": 4.832, "optical_permittivity_zz": 3.422, "gap_ev": {"r2scan": 4.342, "hse06": 5.389, "dielectric_dependent_pbe0": 6.514, "dielectric_dependent_pbe0_with_vibrations": 6.238}, "cations": {"Al": {"anions_around": 4.095, "median_bond_angstrom": 1.767}, "La": {"anions_around": 6.857, "median_bond_angstrom": 2.507}}, "largest_force_left_ev_angstrom": 0.035, "structure_from_learned_potential": {"lattice_angstrom": [[11.56, 0.0, 0.0], [0.0, 11.56, 0.0], [0.0, 0.0, 11.56]], "sites_fractional": [["Al", 0.2164, 0.8864, 0.6679], ["O", 0.6638, 0.0461, 0.4025], ["Al", 0.741, 0.6448, 0.9602], ["La", 0.1912, 0.4033, 0.0824], ["Al", 0.0485, 0.6357, 0.4103], ["La", 0.9, 0.4117, 0.3183], ["O", 0.9225, 0.3839, 0.8664], ["La", 0.4903, 0.3788, 0.6543], ["La", 0.0435, 0.1403, 0.5372], ["O", 0.331, 0.4077, 0.3715], ["La", 0.1832, 0.9319, 0.0543], ["O", 0.446, 0.7426, 0.7424], ["O", 0.5575, 0.8162, 0.5036], ["O", 0.036, 0.3466, 0.6599], ["O", 0.7985, 0.0327, 0.1848], ["O", 0.8476, 0.3182, 0.4962], ["O", 0.8007, 0.1236, 0.7373], ["Al", 0.1157, 0.1631, 0.27], ["O", 0.2887, 0.4835, 0.6908], ["O", 0.2111, 0.2253, 0.1719], ["La", 0.4251, 0.671, 0.0999], ["Al", 0.2359, 0.4829, 0.8343], ["O", 0.8612, 0.2406, 0.0746], ["Al", 0.438, 0.974, 0.236], ["Al", 0.7066, 0.2269, 0.0534], ["O", 0.0317, 0.0724, 0.1769], ["La", 0.9183, 0.8875, 0.2841], ["O", 0.1316, 0.5799, 0.889], ["O", 0.3421, 0.8757, 0.1745], ["O", 0.0594, 0.2728, 0.3614], ["O", 0.965, 0.6117, 0.2864], ["O", 0.0403, 0.1552, 0.8049], ["La", 0.2741, 0.1545, 0.7947], ["O", 0.651, 0.2178, 0.1986], ["Al", 0.1695, 0.7228, 0.8632], ["O", 0.4826, 0.0439, 0.5909], ["La", 0.3596, 0.6528, 0.5942], ["La", 0.6516, 0.6396, 0.4185], ["Al", 0.9189, 0.8564, 0.9272], ["O", 0.4539, 0.2104, 0.7647], ["O", 0.5123, 0.4928, 0.1067], ["O", 0.6929, 0.3551, 0.7055], ["Al", 0.9065, 0.0989, 0.0981], ["Al", 0.3082, 0.551, 0.3205], ["O", 0.7234, 0.9167, 0.6212], ["Al", 0.4553, 0.4218, 0.9855], ["O", 0.7037, 0.4708, 0.3243], ["O", 0.2988, 0.7767, 0.9384], ["Al", 0.0364, 0.3079, 0.8063], ["O", 0.2483, 0.2228, 0.5825], ["O", 0.881, 0.8167, 0.0831], ["O", 0.6199, 0.7068, 0.033], ["O", 0.4068, 0.9595, 0.3832], ["La", 0.6814, 0.9042, 0.0326], ["La", 0.8644, 0.4668, 0.6487], ["O", 0.6578, 0.1105, 0.9731], ["O", 0.7154, 0.3625, 0.9822], ["O", 0.5314, 0.91, 0.881], ["La", 0.7266, 0.1852, 0.548], ["La", 0.6494, 0.7301, 0.7139], ["La", 0.0111, 0.6487, 0.0985], ["O", 0.8406, 0.557, 0.0314], ["O", 0.9424, 0.92, 0.7847], ["O", 0.037, 0.7824, 0.442], ["La", 0.2151, 0.8656, 0.3643], ["Al", 0.8754, 0.4013, 0.0112], ["O", 0.3148, 0.8503, 0.5548], ["O", 0.7853, 0.6513, 0.5875], ["O", 0.2058, 0.6141, 0.4197], ["O", 0.7153, 0.5626, 0.831], ["O", 0.4437, 0.6213, 0.3182], ["Al", 0.9163, 0.067, 0.8163], ["O", 0.3332, 0.5052, 0.9503], ["Al", 0.6686, 0.0743, 0.2535], ["Al", 0.4482, 0.9168, 0.5228], ["O", 0.0004, 0.5157, 0.4902], ["Al", 0.6821, 0.9098, 0.4743], ["O", 0.1754, 0.3435, 0.8665], ["Al", 0.6739, 0.4169, 0.8459], ["O", 0.9032, 0.0183, 0.9673], ["O", 0.1097, 0.9685, 0.6076], ["O", 0.5814, 0.9594, 0.1984], ["La", 0.1714, 0.4042, 0.5211], ["O", 0.1016, 0.8251, 0.2035], ["O", 0.5448, 0.2802, 0.4792], ["La", 0.9215, 0.8527, 0.5987], ["O", 0.0638, 0.8002, 0.9423], ["O", 0.54, 0.5719, 0.5844], ["O", 0.4149, 0.1237, 0.2263], ["O", 0.3005, 0.9495, 0.7777], ["La", 0.5974, 0.0748, 0.7816], ["O", 0.5246, 0.4196, 0.8543], ["O", 0.1801, 0.7472, 0.7151], ["Al", 0.3405, 0.1753, 0.106], ["O", 0.1772, 0.0671, 0.3714], ["O", 0.9074, 0.0164, 0.4713], ["Al", 0.3987, 0.8475, 0.8406], ["O", 0.3969, 0.3021, 0.054], ["O", 0.7633, 0.814, 0.3892], ["O", 0.2467, 0.5691, 0.182], ["La", 0.5374, 0.3802, 0.2719], ["O", 0.7916, 0.774, 0.8834], ["O", 0.298, 0.085, 0.9934], ["La", 0.3814, 0.1624, 0.4445], ["O", 0.995, 0.4239, 0.1137]]}, "structure_after_r2scan": {"lattice_angstrom": [[11.635, 0.045, 0.042], [0.045, 11.673, -0.115], [0.042, -0.115, 11.366]], "sites_fractional": [["Al", 0.2072, 0.8785, 0.6684], ["O", 0.6508, 0.0489, 0.4048], ["Al", 0.7469, 0.6465, 0.9581], ["La", 0.1945, 0.4, 0.0844], ["Al", 0.0464, 0.6371, 0.413], ["La", 0.9017, 0.4135, 0.3155], ["O", 0.9256, 0.3811, 0.8648], ["La", 0.496, 0.3815, 0.6543], ["La", 0.0472, 0.1398, 0.5416], ["O", 0.3332, 0.4176, 0.3722], ["La", 0.185, 0.9332, 0.0539], ["O", 0.442, 0.7436, 0.739], ["O", 0.5533, 0.8168, 0.5047], ["O", 0.0364, 0.3435, 0.6561], ["O", 0.7942, 0.0359, 0.1861], ["O", 0.848, 0.3245, 0.4934], ["O", 0.8125, 0.1214, 0.7322], ["Al", 0.1171, 0.1654, 0.2706], ["O", 0.2927, 0.4819, 0.6888], ["O", 0.2144, 0.224, 0.1723], ["La", 0.4251, 0.6694, 0.0981], ["Al", 0.2387, 0.479, 0.8342], ["O", 0.8614, 0.2427, 0.0827], ["Al", 0.4351, 0.9685, 0.2369], ["Al", 0.7087, 0.2284, 0.0543], ["O", 0.0295, 0.076, 0.1798], ["La", 0.9136, 0.8915, 0.282], ["O", 0.1366, 0.578, 0.8925], ["O", 0.339, 0.8732, 0.1732], ["O", 0.0635, 0.2775, 0.3634], ["O", 0.9662, 0.6082, 0.2863], ["O", 0.0468, 0.1532, 0.7997], ["La", 0.2838, 0.1499, 0.7894], ["O", 0.6464, 0.2174, 0.1994], ["Al", 0.1712, 0.7193, 0.8635], ["O", 0.4622, 0.0358, 0.6033], ["La", 0.3593, 0.6479, 0.588], ["La", 0.654, 0.6451, 0.4158], ["Al", 0.9221, 0.8563, 0.9269], ["O", 0.461, 0.2129, 0.7629], ["O", 0.5113, 0.4929, 0.1113], ["O", 0.6979, 0.3524, 0.7047], ["Al", 0.9046, 0.101, 0.1015], ["Al", 0.3064, 0.5576, 0.3194], ["O", 0.7094, 0.926, 0.6258], ["Al", 0.4581, 0.4178, 0.9889], ["O", 0.7046, 0.4731, 0.3265], ["O", 0.2997, 0.7738, 0.9383], ["Al", 0.0405, 0.3051, 0.8037], ["O", 0.2498, 0.2234, 0.5828], ["O", 0.8778, 0.8185, 0.0821], ["O", 0.6206, 0.7086, 0.0241], ["O", 0.4025, 0.9543, 0.3859], ["La", 0.6805, 0.905, 0.0275], ["La", 0.8661, 0.4692, 0.6486], ["O", 0.6656, 0.1104, 0.9704], ["O", 0.7207, 0.3629, 0.9846], ["O", 0.5279, 0.9126, 0.876], ["La", 0.7388, 0.1866, 0.5463], ["La", 0.6434, 0.7276, 0.7163], ["La", 0.0147, 0.6487, 0.0977], ["O", 0.8435, 0.5581, 0.0313], ["O", 0.9491, 0.919, 0.7834], ["O", 0.0269, 0.783, 0.4421], ["La", 0.2055, 0.8696, 0.3705], ["Al", 0.8781, 0.4026, 0.0112], ["O", 0.3087, 0.8412, 0.5551], ["O", 0.7851, 0.659, 0.587], ["O", 0.2023, 0.6184, 0.4208], ["O", 0.7216, 0.5602, 0.8283], ["O", 0.4392, 0.6295, 0.3202], ["Al", 0.9238, 0.0661, 0.8163], ["O", 0.3358, 0.4973, 0.9514], ["Al", 0.6606, 0.0748, 0.2527], ["Al", 0.4385, 0.91, 0.5274], ["O", 0.0014, 0.5186, 0.4936], ["Al", 0.6704, 0.9149, 0.4761], ["O", 0.1783, 0.3413, 0.864], ["Al", 0.6793, 0.4167, 0.8473], ["O", 0.9082, 0.0191, 0.9683], ["O", 0.1097, 0.9622, 0.5967], ["O", 0.5789, 0.9557, 0.1973], ["La", 0.1719, 0.403, 0.5171], ["O", 0.0972, 0.8274, 0.2034], ["O", 0.5444, 0.2786, 0.4787], ["La", 0.908, 0.8585, 0.5956], ["O", 0.065, 0.7983, 0.9429], ["O", 0.5445, 0.5731, 0.5814], ["O", 0.4147, 0.1174, 0.2286], ["O", 0.2878, 0.9432, 0.7819], ["La", 0.602, 0.0733, 0.7767], ["O", 0.5318, 0.4214, 0.8579], ["O", 0.175, 0.7404, 0.7131], ["Al", 0.3449, 0.1736, 0.1072], ["O", 0.1765, 0.0692, 0.3712], ["O", 0.8998, 0.0275, 0.4732], ["Al", 0.395, 0.8491, 0.8395], ["O", 0.4036, 0.2986, 0.0581], ["O", 0.7595, 0.8228, 0.3918], ["O", 0.2443, 0.571, 0.1797], ["La", 0.5377, 0.3821, 0.279], ["O", 0.7962, 0.7738, 0.8788], ["O", 0.3019, 0.083, 0.9926], ["La", 0.387, 0.1557, 0.4502], ["O", 0.9988, 0.4237, 0.1109]]}, "run_times": ["r²SCAN and HSE06 on the channel's crystal in our DFT code (8 atoms): 91 s on 16 vCPUs (AMD EPYC).", "melt, quench and vibrations of the glass with PET-MAD, 6 runs (105 atoms): 854 to 948 s each on 4 vCPUs (Intel Xeon).", "r²SCAN relaxation of the glass in our DFT code, 6 runs (105 atoms): 147 to 746 s each on 16 vCPUs (AMD EPYC, Intel Xeon).", "levels of the glass in our DFT code, once with HSE06 and twice with dielectric-dependent PBE0, 6 runs (105 atoms): 318 to 396 s each on 16 vCPUs (AMD EPYC, Intel Xeon).", "melt and quench of the insulator on the channel with PET-MAD, 10 runs (245 atoms): 863 to 1,622 s each on 16 vCPUs (AMD EPYC, Intel Xeon).", "r²SCAN relaxation of the stack in our DFT code, 10 runs (245 atoms): 279 to 621 s each on 16 vCPUs (AMD EPYC, Intel Xeon)."]}